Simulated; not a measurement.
{"formula": "Ti6CBr12", "space_group": "P-1", "property": "magnetic ground state among collinear orders", "method": {"name": "r²SCAN+U+rVV10 (U = 1.4 eV on Ti)", "program": "dft", "known_error": "On oxides and halides with a U in our tests, it told rightly whether a magnet has a net moment or is an antiferromagnet in 158 of 184, missed measured ordered moments by 0.3 μB on average, and gave an order to 10 of 11 that really have none. Its competing phases and elements may have used any of our builds. Put on one zero, their energies agreed within 0.13 meV per atom in nine of ten, but about one magnetic run in fifty ended in another state."}, "notes": ["The moments are spins alone, and a site's is that within a sphere whose radius is about 0.4 of its atom's shortest bond.", "A label such as Ti1 counts that element's sites, in the structure's order.", "In our tests on five chlorides and bromides, the gap in r²SCAN with a U was up to 1.5 eV too narrow.", "A U can give moments to a compound with one d electron that really has none, as it does the metal SrVO₃, and VO₂, whose ions really pair.", "With a U, an order of the d orbitals can distort a crystal far more than it really does."], "caution": "Some of these results are doubtful; see the notes after them.", "structure": {"cell": {"a": 8.209, "b": 8.254, "c": 8.261, "alpha": 107.43, "beta": 107.51, "gamma": 106.74}, "sites": [["Ti", "2i", 0.0284, 0.0913, 0.2823], ["Ti", "2i", 0.1007, 0.2875, 0.033], ["Ti", "2i", 0.3046, 0.0408, 0.1015], ["C", "1a", 0, 0, 0], ["Br", "2i", 0.0793, 0.2282, 0.6949], ["Br", "2i", 0.1432, 0.4431, 0.3692], ["Br", "2i", 0.2213, 0.6951, 0.0776], ["Br", "2i", 0.3136, 0.9228, 0.7737], ["Br", "2i", 0.373, 0.1467, 0.4474], ["Br", "2i", 0.4486, 0.3779, 0.1456]], "relaxed_in": "r²SCAN+U+rVV10 (U = 1.4 eV on Ti)", "starting_structure": "a guess, made by putting other elements into another crystal's structure, and relaxing or resizing it with learned potentials"}, "values": {"magnetic_order": "antiferromagnetic", "kind_of_order_is_decided_in_this_method": true, "net_moment_μB_per_formula_unit": 0.0, "site_moments_μB": {"Ti1": [0.81, -0.81], "Ti2": [0.71, -0.71], "Ti3": [0.97, -0.97], "Br6": [0.03, -0.03]}, "list_of_orders": [{"order": "the ground state's order (spins opposed in 2/3 of the Ti–Ti pairs at 3.08 Å, 1/3 at 3.13 Å, all at 4.31 Å and 2/3 at 5.66 Å)", "energy_meV_per_magnetic_atom": -173}, {"order": "spins opposed in 2/3 of the Ti–Ti pairs at 3.08 Å, 1/3 at 3.13 Å, 1/3 at 4.31 Å and none at 5.66 Å", "energy_meV_per_magnetic_atom": -173}, {"order": "spins opposed in 2/3 of the Ti–Ti pairs at 3.08 Å, 2/3 at 3.13 Å, 1/3 at 4.31 Å and 2/3 at 5.66 Å", "energy_meV_per_magnetic_atom": -169}, {"order": "spins opposed in 2/3 of the Ti–Ti pairs at 3.08 Å, 2/3 at 3.13 Å, all at 4.31 Å and 1/3 at 5.66 Å", "energy_meV_per_magnetic_atom": -169}, {"order": "spins opposed in none of the Ti–Ti pairs at 3.08 Å, all at 3.13 Å, none at 4.31 Å and all at 5.66 Å", "energy_meV_per_magnetic_atom": -125}, {"order": "parallel spins (0.3 μB on Ti)", "energy_meV_per_magnetic_atom": 0}]}, "ground_state": {"method": "r²SCAN+U+rVV10", "program": "dft", "energy_above_hull_meV_per_atom": 116}, "notes_on_the_results": {"notes": ["By their coarse meshes of k-points, the list's energies can be several meV off.", "The crystal's relaxation began in space group R-3 with 19 atoms in the primitive cell, and didn't keep that symmetry.", "Spins are parallel out to 3.04 Å, and opposed in all of the Ti1–Ti2 pairs at 3.07 Å and in half of the Ti1–Ti3 pairs at 3.12 Å. The spins form alternating (110) layers, 1.1 Å apart. The pairs that Br bridges at over 140° are Ti–Br–Ti at 5.53 Å (171°) and 5.71 Å (171°), all opposed; and Ti–Br–Ti at 5.75 Å (177°), all parallel.", "This is the lowest state found from 26 collinear starts. The list's distances and energies, per Ti, are from rougher runs with fewer k-points, on one structure close to the final one. With the two compared states relaxed and with the full k-points, this state lies 177 meV per Ti below the state without moments. The list leaves out further states, from −169 up. In the list, the state at 0 is a metal.", "By our own fit to the orders' energies, the Ti–Ti pairs at 3.08 Å favour opposed spins, yet this order has 1/3 of them parallel. So a non-collinear order, which this search leaves out, may be lower on the undistorted crystal, although this order's distortion can make up for that.", "The electrons with a U may settle in several states, and this is the lowest that a search found in this cell. The orbitals with a U have less symmetry than the starting structure, and the atoms were free to follow."]}}